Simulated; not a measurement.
{"formula": "C13H11BrF3NO4", "space_group": "P-1", "property": "effective masses", "method": {"name": "r²SCAN+rVV10 without spin–orbit coupling or phonons, as the bare bands' conductivity masses, averaged over each edge's carriers at 300 K", "program": "The DFT code and BoltzTraP2 26.3.1"}, "notes": ["A carrier's mass is the harmonic mean over directions.", "The distance to the next band is the least at one k-point, among the states within 0.1 eV of the edge.", "A density-of-states mass gives the effective density of states at 300 K, and can lie under the conductivity mass where a band isn't parabolic.", "Values are capped at 50 mₑ. A heavier mass is only rough, and the interpolation's noise can make it far too light.", "Coordinates of k are in the reciprocal axes of the conventional cell.", "The remaining notes are on the crystal's structure and ground state.", "In a crystal of molecules, the gap in r²SCAN+rVV10 was typically 35 to 45% narrower than by G₀W₀ in our tests."], "caution": "The crystal's structure or ground state is in some doubt; see the notes after the results.", "values": {"electron_mass_mₑ": 10, "electron_masses_by_direction_mₑ": {"at 20° from [1−10]": 5.3, "at 12° from [110]": 12, "at 9° from the normal to the ab plane": 31}, "electron_density_of_states_mass_mₑ": 6.6, "effective_density_of_conduction_states_at_300_K_per_cm3": 4.3e+20, "conduction_bottom_at": "zone-boundary point k = (0, 0.5, 0)", "distance_to_the_next_conduction_band_eV": 0.03, "hole_mass_mₑ": 6.2, "hole_masses_by_direction_mₑ": {"at 8° from b": 2.5, "at 13° from a": 12, "normal to the ab plane": "over 50"}, "hole_density_of_states_mass_mₑ": 6.7, "effective_density_of_valence_states_at_300_K_per_cm3": 4.4e+20, "valence_top_at": "zone-boundary point k = (0, 0.5, 0)", "distance_to_the_next_valence_band_eV": 0.15}, "structure": {"cell": {"a": 9.995, "b": 8.441, "c": 9.864, "alpha": 73.96, "beta": 59.68, "gamma": 85.11}, "sites": [["C", "2i", -0.0065, 0.4795, 0.2319], ["C", "2i", 0.1115, 0.2289, 0.5089], ["C", "2i", 0.1368, 0.565, 0.79], ["C", "2i", 0.137, 0.3695, 0.3643], ["C", "2i", 0.2734, 0.1487, 0.0621], ["C", "2i", 0.3009, 0.5966, 0.6359], ["C", "2i", 0.3068, 0.4087, 0.84], ["C", "2i", 0.3249, 0.0553, 0.1647], ["C", "2i", 0.3578, 0.2936, 0.9436], ["C", "2i", 0.3586, 0.7794, 0.5761], ["C", "2i", 0.4483, 0.7566, 0.9726], ["C", "2i", 0.501, 0.6632, 0.0736], ["C", "2i", 0.4627, 0.1038, 0.1485], ["H", "2i", -0.0041, 0.7608, 0.382], ["H", "2i", 0.1063, 0.1106, 0.4867], ["H", "2i", 0.1042, 0.6698, 0.8429], ["H", "2i", 0.1332, 0.4901, 0.3861], ["H", "2i", 0.2069, 0.2314, 0.5323], ["H", "2i", 0.2468, 0.3655, 0.2542], ["H", "2i", 0.2587, 0.9432, 0.2548], ["H", "2i", 0.338, 0.7209, 0.9897], ["H", "2i", 0.4138, 0.5306, 0.4334], ["H", "2i", 0.4356, 0.5518, 0.166], ["H", "2i", 0.4983, 0.9702, 0.771], ["O", "2i", 0.013, 0.351, 0.3321], ["O", "2i", 0.0696, 0.6096, 0.1636], ["O", "2i", 0.1543, 0.429, 0.904], ["O", "2i", 0.3039, 0.548, 0.5116], ["N", "2i", 0.3979, 0.4992, 0.6955], ["Br", "2i", 0.0954, 0.0613, 0.0794], ["F", "2i", 0.2727, 0.8764, 0.5222], ["F", "2i", 0.3522, 0.8322, 0.6959], ["F", "2i", 0.4933, 0.1968, 0.547]], "relaxed_in": "r²SCAN+rVV10", "starting_structure": "a measured one from the Crystallography Open Database"}, "ground_state": {"method": "r²SCAN+rVV10", "program": "dft", "energy_above_hull_meV_per_atom": 291, "magnetic_order": "none"}, "notes_on_the_results": {"notes": ["Holes, whose edge lies at the zone-boundary point k = (0, 0.5, 0): 2.51 mₑ at 8° from b, 12.0 at 13° from a and 630 normal to the ab plane, with a harmonic mean of 6.20. Their density-of-states mass, with all bands and valleys, is 6.71 mₑ. At the edge's own wavevector, the next band lies 0.32 eV lower. Among the states within 0.1 eV of the edge, that vertical distance falls to about 0.15 eV.", "The remaining notes are on the crystal's structure and ground state.", "The crystal's relaxation moved far from the starting structure.", "Its volume ends 5% smaller and its cell's b ends 11% shorter than in the measured structure from which it began. The calculation leaves out thermal and zero-point expansion."], "on_the_method": {"known_error": "We have no test on crystals of molecules or on bands as narrow as its electrons' and holes', whose masses depend strongly on the functional, and whose real carriers often hop as small polarons."}}, "run_times": {"this_property": ["r²SCAN+rVV10 single point with band energies, 5 runs (66 atoms, 18 k-points): from 13 s (bands at 50 k-points) to 2.2 min (bands at 320 k-points) on 16 vCPUs, summing to 5.4 min.", "BoltzTraP2, band interpolation and Boltzmann transport (66 atoms, 4 bands, 305 irreducible k-points): 3 s on 4 vCPUs (AMD EPYC).", "Together these used 87 vCPU-minutes."]}}